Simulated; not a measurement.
{"formula": "Be", "space_group": "P6_3/mmc", "property": "the elastic constants, and the bulk, shear and Young's moduli, in a hybrid", "method": {"name": "small strains in a hybrid, starting from the crystal as relaxed in PBE0", "program": "dft", "run_in": "PBE0", "as_run": ["The DFT code strained the relaxed crystal in PBE0. Its stresses are corrected for a coarse k-mesh by runs of r²SCAN. r²SCAN has next to no gap there, so that correction is rough. With unscreened exchange a metal's shear constants may be further off."], "in_general": "The crystal is strained slightly along each independent direction, in the hybrid that relaxed it and its own magnetic order. Each cell's atoms are relaxed on a coarse k-mesh, and r²SCAN's change of stress on a fine one corrects for that, except in a magnetic or correlated insulator, or where a strain nearly closes r²SCAN's gap. The moduli are Hill's means at 0 K. The DFT code relaxes the crystal and each strained cell's atoms, and gives the stresses. Our own scripts combine them and fit the constants."}, "caution": "Some of these results are doubtful; see the notes after them.", "values": {"bulk_modulus_in_GPa": 125, "shear_modulus_in_GPa": 166, "Young's_modulus_in_GPa": 345}, "structure": {"cell": {"a": 2.264, "c": 3.548}, "sites": [["Be", "2c", "1/3", "2/3", 0.25]], "relaxed_in": "PBE0", "starting_structure": "a measured one from the Crystallography Open Database"}, "notes_on_the_results": {"notes": ["The DFT code strained the relaxed crystal in PBE0. Its stresses are corrected for a coarse k-mesh by runs of r²SCAN. r²SCAN has next to no gap there, so that correction is rough. With unscreened exchange a metal's shear constants may be further off.", "Elastic constants in GPa (atoms relaxed under strains of about 2%, x along a and y in the plane of a and b): C₁₁ = 317, C₁₂ = 33.7, C₁₃ = 5.9, C₃₃ = 407, C₄₄ = 182.", "A polycrystal, by Hill's mean: bulk modulus 125 GPa, shear modulus 166 GPa, Young's modulus 345 GPa, Poisson's ratio 0.04.", "With 4,332 k-points on the coarse mesh in place of 3,179, the bulk and shear moduli are 126 and 169 GPa, and single strains' stiffnesses move by up to 8%.", "Held at the hybrid's lattice and not its own, and with its atoms relaxed, r²SCAN gives a bulk modulus of 126 GPa and a shear modulus of 168 GPa."], "on_the_method": {"caveats": ["With 4,332 k-points on the coarse mesh in place of 3,179, the bulk and shear moduli are 126 and 169 GPa, and single strains' stiffnesses move by up to 8%."]}}, "run_times": {"this_calculation": ["r²SCAN relaxation in a fixed cell for the elastic constants, 5 runs (2 atoms, 29,808 k-points): from 2 s (1 step) to 15 s (3 steps) on 16 vCPUs, summing to 38 s.", "PBE0 relaxation in a fixed cell for the elastic constants, 4 runs (2 atoms, 3,179 k-points): from 14 s (1 step) to 85 s (2 steps) on 16 vCPUs, summing to 2.5 min.", "r²SCAN single point for the elastic constants, 10 runs (2 atoms): from 1 s (3,179 k-points) to 6 s (4,332 k-points) on 4 vCPUs, summing to 31 s.", "r²SCAN single point for the elastic constants, 2 runs (2 atoms, 29,808 k-points): 6 to 11 s each on 16 vCPUs (AMD EPYC).", "PBE0 single point for the elastic constants, 4 runs (2 atoms, 4,332 k-points): 19 to 65 s each on 16 vCPUs (AMD EPYC), summing to 2.7 min.", "Together these used 1.7 vCPU-hours."]}}